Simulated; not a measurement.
{"formula": "Cs2AcNp3O12", "space_group": "C2/m", "property": "orbital make-up of the electronic states", "method": {"name": "r²SCAN+U (U = 1 eV on Np), with Löwdin's projections of the states", "program": "dft", "known_error": "We haven't tested it with a U on an f shell, and without a U another choice of orbitals often changes a share by 10 to 60% of itself, and typically moves a centre by 0.1 eV, or by 0.3 for an early metal's d and 0.7 for a metal's p."}, "notes": ["The DFT code projects the states on free atoms' orbitals, made orthogonal by Löwdin's method, and our own script averages over energy, so counts and shares are approximate.", "A shell's centre is the mean energy of the middle 80% of its filled states, over all its element's atoms, and its marks are the means around their 10% and 90% points. Its count includes its share of the bonds, so a formally empty shell has one too.", "What a shell has below the lowest energy that is counted, as in the 2s bands of N, O and F, is left out, so its count can be short.", "Energies are from the valence-band top, and states are counted down to −12 eV, or −17 for Cs 5p. A shell may have gaps between its marks, so its centre is a mean and needn't be a level. Weight in a distant band can pull a mark far out, and the centre too.", "The U lowers the filled states of the shell that it acts on and raises the empty ones, so these figures depend on its size.", "In reality the 5f states of Np are much changed by spin–orbit coupling and by correlation, which are left out, so their figures are only a rough guide.", "The shares of the highest filled and the lowest empty state are means over any states that are degenerate with them. Those within 0.3 eV can differ, since a flatter band nearby can outweigh that state.", "The rest of the states lies in shells that aren't named, such as most elements' outer s, or in no orbital, as between the atoms. Most metals' empty p shells aren't projected on, so their neighbours' counts and shares take in part of that weight.", "The empty d shell of Cs isn't projected on, so the other atoms' shares take in part of that weight.", "The d shells of Ac and Np are wide enough to take in part of the neighbours' states, so their weight in the filled states can be too high.", "The f shell of Ac is empty in the free atom, so its count is mixed in from other states, and its weight in the filled states depends much on the projection.", "These states are calculated without spin–orbit coupling, which would split Cs 5p.", "The remaining notes are on the crystal's structure and ground state.", "The ground state's moments on neptunium are the spins alone, without the orbital moments that spin–orbit coupling brings. The real moments on neptunium, and their order, may be quite different, or they may vanish.", "With spin–orbit coupling a gap in r²SCAN+U is usually too narrow, so it needn't be nearer the real one than the gap without.", "r²SCAN+U can choose the wrong magnetic order, or give one to a crystal that really has none.", "With a U, an order of the f orbitals can distort a crystal far more than it really does."], "caution": "The crystal's structure or ground state is in some doubt; see the notes after the results.", "values": {"filled_shells": {"Cs 5p": {"electrons_per_atom": 5.9, "centre_eV": -6.38, "lower_mark_eV": -6.7, "upper_mark_eV": -5.5}, "Ac 6d": {"electrons_per_atom": 0.9, "centre_eV": -2.79, "lower_mark_eV": -4.2, "upper_mark_eV": -0.9}, "Ac 5f": {"electrons_per_atom": 0.4, "centre_eV": -2.03, "lower_mark_eV": -4.2, "upper_mark_eV": -0.6}, "Np 6d": {"electrons_per_atom": 1.7, "centre_eV": -3.25, "lower_mark_eV": -4.3, "upper_mark_eV": -1.9}, "Np 5f": {"electrons_per_atom": 3.6, "centre_eV": -1.58, "lower_mark_eV": -3.2, "upper_mark_eV": 0.0}, "O 2p": {"electrons_per_atom": 4.5, "centre_eV": -2.16, "lower_mark_eV": -3.8, "upper_mark_eV": -0.5}}, "shares_within_0.3_eV_of_the_valence_band_top_percent": {"O 2p": 48, "Np 5f": 46, "the rest": 5}, "shares_within_0.3_eV_of_the_conduction_band_bottom_percent": {"Np 5f": 98, "O 2p": 1}, "shares_of_the_highest_filled_state_percent": {"Np 5f": 92, "O 2p": 7, "the rest": 1}, "shares_of_the_lowest_empty_state_percent": {"Np 5f": 99, "O 2p": 1}}, "structure": {"cell": {"a": 12.815, "b": 8.018, "c": 7.229, "beta": 119.44}, "sites": [["Cs", "4i", 0.3907, 0, 0.6311], ["Ac", "2a", 0, 0, 0], ["Np", "2c", 0, 0, 0.5], ["Np", "4e", 0.25, 0.25, 0], ["O", "4i", 0.1343, 0, 0.477], ["O", "4i", 0.3111, 0, 0.0164], ["O", "8j", 0.0656, 0.1758, 0.7532], ["O", "8j", 0.1907, 0.1931, 0.1832]], "relaxed_in": "r²SCAN+U (U = 1 eV on Np)", "starting_structure": "a calculated one from the Alexandria database"}, "ground_state": {"method": "r²SCAN+U", "program": "dft", "energy_above_hull_meV_per_atom": 0, "magnetic_order": "antiferromagnetic"}, "notes_on_the_results": {"notes": ["The highest energy at which Cs 5p holds most of the states is −6.12 eV, and the next band begins 1.55 eV above that.", "The remaining notes are on the crystal's structure and ground state.", "The crystal's relaxation moved far from the starting structure.", "The crystal's relaxation began in space group R-3m with 18 atoms in the primitive cell, and didn't keep that symmetry.", "The electrons with a U may settle in several states, and this is the lowest that a search found in this cell."]}, "run_times": {"this_property": ["r²SCAN+U single point with density of states (18 atoms, 4×4×4 k-mesh, 9×9×9 k-mesh for the density of states, spin-polarised): 4.7 min on 16 vCPUs (Intel Xeon)."]}}